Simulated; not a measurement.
{"fragment": "H2", "formula": "H2", "face": "Rh(211)", "about": "Part of a network of reactions for the thermal atomic layer deposition of Rh on itself. The slab was cut from the crystal at rev-vdW-DF2's lattice (a = 3.811 Å), and is 8.4 Å thick, with its lowest 50% of atoms held. It has (111) terraces three atoms wide, between (100) steps. In rev-vdW-DF2's tests of this slab with Cl, CO and an adatom, a finer k-mesh than the energies' moved an energy of adsorption by up to 0.02 eV (1.3%), a wider cell (where the site was the same) by 0.006 eV (0.4%), and more held layers by 0.03 eV (1.7%), where the percentages are of those energies' mean size. The clean slab has no moment in rev-vdW-DF2, but r²SCAN+rVV10 has a magnetic state that is 2 meV an atom lower, which isn't used.", "method": "Plane-wave PAW DFT. rev-vdW-DF2 made the structures and vibrations, from starts that learned potentials proposed, and r²SCAN+rVV10, optB88-vdW and RPBE are single points on those structures. optB88-vdW is close kin to rev-vdW-DF2, so their agreement shows little, and RPBE has no dispersion, so it binds large fragments too weakly. A star marks what is adsorbed. Each fragment is alone in its cell on a clean face, where a film that grows is crowded and rough. Energies are electronic, with no zero-point energy unless they say so. The slab is Rh72, with its lowest 36 atoms held, in a cell of 1.07 nm² by 22.5 Å, with a dipole correction. Its k-mesh is 2×2 shifted for structures and 3×3 for energies, which are extrapolated from a Gaussian smearing of 0.2 eV. Each energy had a search for lower electronic states. rev-vdW-DF2's also tested for a magnet, and the other methods have spin only where it found one. Free molecules and solids were relaxed in rev-vdW-DF2 too, in cells and meshes of their own, and each method has one cutoff for them and the slab. Atoms count as bonded within 1.22 times the sum of their covalent radii plus 0.1 Å, and hollows of different stacking aren't told apart. Wavenumbers are with the slab held still, so by the reduced mass the stretch of a bond to one of its atoms is too low, by up to about half where that atom is much the lighter.", "search": "The learned potential PET-MAD relaxed 40 starts, which were made by bringing the free molecule down onto the face, and as that could put its centre on the slab, 24 more that were docked. It then tried 16 changes to the lowest. Another learned potential relaxed 48 more starts. DFT relaxed 5 of the proposed structures.", "known_errors": ["Against 9 binding energies of H, O and small molecules on Ru, Rh and Ir, derived from measurements, the mean absolute error was 0.33 eV (29% of the mean size) in rev-vdW-DF2, 0.49 (43%) in r²SCAN+rVV10, 0.33 (29%) in optB88-vdW and 0.29 (25%) in RPBE. In rev-vdW-DF2, all of them were too strong. RPBE's error is mostly that of NH₃ and two alkanes, which it binds too weakly or not at all. In rev-vdW-DF2, 7 differences between them of over 0.2 eV (0.61 on average) were 25% off, and 100% had the right sign. So rev-vdW-DF2 missed our pass mark (0.2 eV and 25%, with differences under 50% off and 85% right in sign). Trends between faces are barely tested. No measured case had a halogen, a precursor or a large ligand, or was on Mo or a compound.", "A random 75 early fragments were searched again, about three times as hard and from another seed. In rev-vdW-DF2 that found a state over 0.1 eV lower (3% of a mean formation energy) in 6 of them, by at most 0.8 eV. The larger ones among them had had about 50 to 65 starts on PET-MAD, where later ones have 112."], "first_starts_that_became_something_else_on_PET-MAD": {"2 H*": 13}, "adsorption_energy_eV": {"reaction": "H2(g) → H2*", "rev-vdW-DF2": -0.59, "r²SCAN+rVV10": -0.75, "optB88-vdW": -0.52, "RPBE": -0.38, "range": "0.37 eV, 66% of their mean size (0.23 eV without RPBE)", "signs": "agree"}, "desorption": {"about": "Whole, by detailed balance with an ideal gas, assuming that every collision sticks with no barrier, on 15 sites a nm². It may react sooner. The adsorbate's atoms vibrate harmonically on a rigid slab, with imaginary modes and those under 50 cm⁻¹ raised to that, which understates the entropy of what is loosely bound.", "°C": [200, 300, 400], "rev-vdW-DF2_zero_point_change_on_adsorbing_eV": 0.07, "free_energy_of_adsorption_at_10_Pa_eV": {"rev-vdW-DF2": [0.33, 0.52, 0.71], "r²SCAN+rVV10": [0.16, 0.35, 0.54], "optB88-vdW": [0.4, 0.58, 0.77], "RPBE": [0.54, 0.72, 0.91]}, "log10_rate_constant_per_s": {"rev-vdW-DF2": [8.3, 9.3, 10.0], "r²SCAN+rVV10": [6.5, 7.8, 8.7], "optB88-vdW": [9.0, 9.8, 10.4], "RPBE": [10.5, 11.1, 11.5], "range": [4.0, 3.3, 2.8], "range_without_RPBE": [2.5, 2.0, 1.7]}}, "in_rev-vdW-DF2": {"bonded": "H to 1 Rh (×2)", "bonds_to_the_slab_Å": {"H1–Rh(s)": [1.71], "H2–Rh(s)": [1.71]}, "own_bonds_Å": {"H1–H2": 0.91}, "bader_charge_e": -0.01, "bader_charges_e": {"H1": -0.01, "H2": -0.01}, "work_function_eV": {"clean": 5.15, "with_it": 5.03}, "d_band_centre_of_the_bonded_atoms_when_clean_eV": -1.6, "largest_move_of_a_slab_atom_Å": 0.08, "wavenumbers_cm-1": "169 216 251 837 1665 2377", "structure_Å": "H1 0.00 0.00 1.72; H2 0.70 -0.58 1.72; Rh(s) 0.31 -0.33 0.07"}, "run_times": ["a search for a fragment's poses with the learned potential PET-MAD (74 atoms): 279 s on 16 vCPUs (AMD EPYC).", "relaxations with a learned potential, and not DFT (74 atoms): 5 s on one shared H100.", "rev-vdW-DF2 relaxation of a slab, 6 runs (72 to 74 atoms): 34 to 159 s each on 16 vCPUs (AMD EPYC, Intel Xeon).", "rev-vdW-DF2 single point on a slab, with a search for lower electronic states, 3 runs (72 to 74 atoms): 15 to 435 s each on 16 vCPUs (AMD EPYC).", "r²SCAN+rVV10 single point on a slab, with a search for lower electronic states, 2 runs (72 to 74 atoms): 139 to 144 s each on 16 vCPUs (AMD EPYC).", "optB88-vdW single point on a slab, with a search for lower electronic states, 2 runs (72 to 74 atoms): 33 to 38 s each on 16 vCPUs (AMD EPYC).", "RPBE single point on a slab, with a search for lower electronic states, 2 runs (72 to 74 atoms): 38 to 143 s each on 16 vCPUs (AMD EPYC, Intel Xeon).", "rev-vdW-DF2 force constants of an adsorbate by finite differences in the DFT code (74 atoms): 183 s on 16 vCPUs (Intel Xeon)."]}